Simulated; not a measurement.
{"formula": "AuCr3O8", "space_group": "C2/m", "property": "lattice thermal conductivity", "of": {"temperature_K": 600}, "method": {"name": "the phonons' Boltzmann equation by relaxation times, with three-phonon and isotope scattering but none by spins, and wave-like tunnelling between branches, on forces from r²SCAN+U", "program": "The DFT code and phono3py 4.13, with our own scripts for the force constants", "known_error": "In our tests near 300 K, some in PBEsol, crystals that were too anharmonic for this method or had imaginary modes came out at 0.3 to 4 times the measured value."}, "notes": ["The crystal is taken as perfectly ordered, and any mixing of its elements on one kind of site, as in a solid solution, would usually lower the conductivity, and greatly if their masses differ widely.", "An element's sites are numbered in the order in which the structure lists them.", "Wavevectors q are in the reciprocal axes of the conventional cell.", "The values leave out spin–orbit coupling.", "The remaining notes are on the crystal's structure and ground state.", "In our tests on oxides, the gap in r²SCAN with a U missed measured ones by 0.5 eV on average, and was about as often too wide as too narrow.", "With spin–orbit coupling a gap in r²SCAN+U is usually too narrow, so it needn't be nearer the real one than the gap without.", "r²SCAN+U can choose the wrong magnetic order, or give one to a crystal that really has none."], "caution": "Some of these results are doubtful; see the notes after them.", "values": {"conductivity_W_per_m_K": null}, "structure": {"cell": {"a": 8.612, "b": 5.435, "c": 7.961, "beta": 99.88}, "sites": [["Au", "2a", 0, 0, 0], ["Cr", "2c", 0, 0, 0.5], ["Cr", "4i", 0.3262, 0, 0.3013], ["O", "4i", 0.2108, 0, 0.4432], ["O", "4i", 0.2243, 0, 0.1069], ["O", "8j", 0.0609, 0.2509, 0.6744]], "relaxed_in": "r²SCAN+U (U = 1 eV on Cr)", "starting_structure": "a calculated one from the Materials Project"}, "ground_state": {"method": "r²SCAN+U", "program": "dft", "energy_above_hull_meV_per_atom": 60, "magnetic_order": "antiferromagnetic"}, "notes_on_the_results": {"notes": ["The conductivity isn't settled, since the fitted force constants give imaginary phonons, among them one of 12i cm⁻¹ at the zone-boundary point q = (1, 0, 0) (in the Brillouin zone of C2/m), with 93% of its kinetic energy on O (73% on O3 and 15% on O2), so the crystal may be unstable at 0 K in this method, though the error from the fit or the k-points can be as large in a soft mode.", "With the imaginary modes simply left out, phono3py gives 1.3 W/(m K) at 600 K, as a mean over directions, with principal values from 0.60 to 1.6. That is by relaxation times and tunnelling, and without four-phonon scattering. It may be far off, and counts as no value. In our test in DFT, five real crystals with modes of up to 110i cm⁻¹ came out at 0.3 to 1.9 times their measured conductivities.", "The forces are those of the antiferromagnetic state that was calculated, at 0 K. Its spins then have less symmetry than the crystal, so the fit averages the force constants over their domains, and misses the harmonic forces by 0.4%. Heat that the spins carry is left out, and so is their scattering of phonons. That scattering would lower the lattice's part, above all where the spins are disordered. In our test at 300 K, MnF₂, MnO and MnTe, and NiO and Fe₂O₃ with a U, came out at 0.7 to 1.4 times their measured conductivities, but Cr₂O₃ at 3.4 times.", "In its harmonic spectrum, by frozen waves, a mode at Γ or on the zone's boundary is too soft, beside the calculation's noise, to be sure of its frequency or that it's real."]}, "run_times": {"this_property": ["Drawing of randomly displaced supercells: 2 s on 4 vCPUs (AMD EPYC).", "r²SCAN+U single point, 62 runs (spin-polarised): from 24 s (96 atoms, 4 k-points) to 2.4 min (72 atoms, 18 k-points) on 16 vCPUs, summing to 51 min.", "PBEsol+U single point, 2 runs (24 atoms, spin-polarised): 8 s (30 k-points) and 21 s (112 k-points) on 16 vCPUs.", "PBEsol+U relaxation (24 atoms, 30 k-points, spin-polarised, 10 steps): 30 s on 16 vCPUs (Intel Xeon).", "PBEsol+U single point with band energies, 3 runs (24 atoms, 112 k-points, spin-polarised): from 14 s (bands at 15 k-points) to 33 s (bands at 113 k-points) on 16 vCPUs (AMD EPYC), summing to 68 s.", "PBEsol+U DFPT permittivity and Born charges with their ground state (24 atoms, 72 k-points, further k-points of its own for the field's response, spin-polarised): 98 s on 16 vCPUs (AMD EPYC).", "phono3py, harmonic phonons, after a fit of force constants to given forces (12 atoms, 630 q-points): 75 s on 16 vCPUs (AMD EPYC).", "phono3py, phonon Boltzmann transport by relaxation times with three-phonon scattering, after a fit of force constants to given forces (12 atoms, 630 q-points): 4.3 min on 16 vCPUs (AMD EPYC).", "Together these used 16 vCPU-hours."]}}